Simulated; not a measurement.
{"formula": "YAg8Al4", "space_group": "I4/mmm", "property": "electric field gradients and quadrupole couplings", "method": {"name": "r²SCAN", "program": "dft", "known_error": "In our tests on 74 crystals, 83 quadrupole couplings of various elements lay typically 10% from the measured ones, and within 25% four times in five, though small ones can be far off."}, "notes": ["The gradients are for atoms at rest. Vzz is the tensor's principal value of largest size. A coupling is the size of eQVzz/h, for the isotope's tabulated quadrupole moment Q (Stone, IAEA, INDC(NDS)-0833, 2021). A site's number counts its element's sites in the structure's order."], "caution": "Some of these results are doubtful; see the notes after them.", "values": {"sites": {"Y": {"Vzz_1e21_V_per_m2": 1.39, "asymmetry": 0.0}, "Ag1": {"Vzz_1e21_V_per_m2": 2.22, "asymmetry": 0.85}, "Ag2": {"Vzz_1e21_V_per_m2": -2.58, "asymmetry": 0.5}, "Al": {"Vzz_1e21_V_per_m2": -0.74, "asymmetry": 0.4, "Vzz_axis": "at 60° to its shortest bond (to Al)", "isotope": "27Al", "quadrupole_coupling_size_MHz": 2.61, "highest_NQR_line_MHz": 0.76}}}, "structure": {"cell": {"a": 9.229, "c": 5.357}, "sites": [["Y", "2a", 0, 0, 0], ["Ag", "8i", 0.3432, 0, 0], ["Ag", "8j", 0.2828, 0.5, 0], ["Al", "8f", 0.25, 0.25, 0.25]], "relaxed_in": "r²SCAN", "starting_structure": "a calculated one from the Open Quantum Materials Database"}, "ground_state": {"method": "r²SCAN", "program": "dft", "energy_above_hull_meV_per_atom": 0, "magnetic_order": "none"}, "notes_on_the_results": {"notes": ["By Löwdin's projections, Al's p orbital along the axis of Vzz holds 0.97 electrons, and the two across it 0.93 each on average. These counts move charge from anions to cations, so they compare only between sites with like neighbours, and to about 0.03 electron. In our tests an imbalance of under 0.2 electron followed the gradient poorly.", "At Y, Ag1 and Ag2, a coarser mesh of k-points may change the gradient by up to a quarter, or by 0.04 × 10²¹ V/m² where it is small.", "Where the asymmetry is near 1, Vzz's sign and axis say little."]}, "run_times": {"this_property": ["r²SCAN single point with electric field gradients (13 atoms, 864 k-points): 12 s on 16 vCPUs (AMD EPYC).", "r²SCAN single point with electric field gradients (13 atoms, 384 k-points): 25 s on 4 vCPUs (AMD EPYC).", "r²SCAN single point (13 atoms, 384 k-points): 33 s on 4 vCPUs (AMD EPYC).", "Together these used 7.1 vCPU-minutes."]}}